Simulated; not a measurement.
{"formula": "SrIrAuGa2", "space_group": "P4/nmm", "property": "Mössbauer parameters", "of": {"nucleus": "193Ir"}, "method": {"name": "r²SCAN", "program": "dft", "known_error": "These runs use's own PAW data, which differ from the ground state's."}, "notes": ["Spin–orbit coupling is left out, which can move the gradients at and beside Ir and Au. In our tests it moved some heavy elements' by next to nothing, and Bi's in Bi₂Se₃ by over half."], "values": {"sites": {"Ir": {"isomer_shift_mm_per_s": 0.84, "quadrupole_splitting_mm_per_s": -1.07, "Vzz_1e21_V_per_m2": -6.93, "asymmetry": 0, "Vzz_axis": "along c (towards a neighbouring Ga)"}}}, "structure": {"origin_choice": 2, "cell": {"a": 4.484, "c": 10.068}, "sites": [["Sr", "2c", 0.25, 0.25, 0.2533], ["Ir", "2c", 0.25, 0.25, 0.6187], ["Au", "2a", 0.75, 0.25, 0], ["Ga", "2b", 0.75, 0.25, 0.5], ["Ga", "2c", 0.25, 0.25, 0.8617]], "relaxed_in": "r²SCAN", "starting_structure": "a calculated one from the Open Quantum Materials Database"}, "ground_state": {"method": "r²SCAN", "program": "dft", "energy_above_hull_meV_per_atom": 41, "magnetic_order": "none"}, "notes_on_the_results": {"notes": ["The parameters are for atoms at rest. Velocities are for the γ ray of 73 keV. The splitting has the sign of eQVzz, for the ground level's tabulated quadrupole moment Q of +751 mb (Stone, IAEA, INDC(NDS)-0833, 2021).", "By Löwdin's projections in the DFT code, Ir's d orbitals hold 8.21 electrons, and dxy + dx²−y² − (dxz + dyz)/2 − dz² is +0.01, with z along the axis of Vzz. These counts move charge from anions to cations, so they compare only between sites with like neighbours, and to about 0.03 electron. A positive imbalance makes Vzz more positive, but uneven p orbitals, which aren't counted, often outweigh it.", "The isomer shift is against Ir metal, from the density at the nucleus by a straight line that is fitted to the measured shifts of 7 sites. So few sites make the known error itself unsure, and five of them are complex ions, which we calculated in salts of our own choice."]}, "run_times": {"this_property": ["r²SCAN single point with electric field gradients (10 atoms, 1,960 k-points): 2.1 min on 4 vCPUs (Intel Xeon).", "r²SCAN single point with electric field gradients on a coarser k-mesh as a check (10 atoms, 968 k-points): 45 s on 4 vCPUs (Intel Xeon).", "r²SCAN single point (10 atoms, 432 k-points): 31 s on 4 vCPUs (AMD EPYC).", "Together these used 14 vCPU-minutes."]}}